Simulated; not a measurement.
{"material": "amorphous Zr₅₇Nb₄₃ oxide", "family": "optical oxide films and glasses", "design": {"base": "Zr", "second": "Nb", "second_percent": 43, "third": null, "third_percent": 0, "fourth": null, "fourth_percent": 0}, "nominal_atomic_percent": {"Nb": 13.37, "O": 68.9, "Zr": 17.73}, "method": "One cell of this glass, which learned potentials quenched from the melt and DFT then relaxed. One cell's values scatter about the glass's. Springs kept the hot anions from pairing. So fast a quench leaves more disorder than a real glass has, and the composition may really crystallise or unmix. VASP then calculated the cells in r²SCAN+rVV10 at one k-point, without spin. A cell counts as relaxed if no force is over 0.15 eV/Å. A learned potential proposes how the ions follow a strain or a field, and directions in which it slides are pinned. That can leave one cell's modulus a fifth too high. The moduli are Voigt's averages, an upper bound. Neighbours are counted within 1.32 times the cation's usual distance to its three nearest anions, and their means are over the cations. The mean bond length averages each kind of bond's median. The formation energy is from the elements' crystals and molecules, whose runs had their own cutoff and k-meshes, with no correction. The electrons' responses are plain r²SCAN's. The spectrum is of independent electrons on a finer mesh, with the empty bands raised by HSE06's shift. Tauc's line is fitted where α is 30,000 to 200,000 per cm, and no gap is given where it ends well below the cells' lowest transitions. The index is at 633 nm, from ε∞ in a finite field, with that spectrum's dispersion.", "check_against_measurements": {"summary": "Against measurements on dense films and bulk glasses of oxides and oxynitrides, this method's mean error, and its root-mean-square error in a change, were: density 1% low and 5% (45 cases); Young's modulus 18% low and 21% (29 cases); index 1% high and 3% (34 cases); dielectric constant κ 3% low and 37% (76 cases); Tauc gap 13% low and 23% (31 cases, and 1 with no value). Over amorphous materials of all sorts, they were 1% high and 2% for 50 bond lengths, and 1% high and 13% for 53 coordination numbers. No formation energy or thermal conductivity was compared.", "properties": {"density": {"bar": "met", "least_change_taken_as_resolved": "12%"}, "Young's modulus": {"bar": "missed, with an error in a change of 21% (23% among films), against a bar of 11% and 64% for predicting no change", "least_change_taken_as_resolved": "26%"}, "refractive index": {"bar": "missed, with an error in a change of 4.1% among films, against a bar of 3.5% and 19% for predicting no change", "least_change_taken_as_resolved": "7%"}, "dielectric constant κ": {"bar": "missed, with an error in a change of 37% (45% among films), against a bar of 15% and 90% for predicting no change", "least_change_taken_as_resolved": "57%"}, "Tauc gap": {"bar": "missed, with an error in a change of 23%, against a bar of 9% and 39% for predicting no change", "least_change_taken_as_resolved": "26%"}, "mean bond length": {"bar": "missed, with an error in a change of 2.7% among films, against a bar of 2% and 22% for predicting no change", "least_change_taken_as_resolved": "4%"}, "mean coordination number": {"bar": "missed, with an error in a change of 13% (15% among films), against a bar of 10% and 69% for predicting no change", "least_change_taken_as_resolved": "17%"}}}, "known_limit": "In the comparison with measurements, five of nine films with much La or Zr had a calculated κ of 1.6 to 1.8 times the measured one, though two of LaLuO₃ had a third too little. So a rise in κ that comes from adding either may not be real.", "atoms_in_the_cell": {"Nb": 14, "O": 71, "Zr": 18}, "density_g_per_cm3": 5.078, "youngs_modulus_gpa": 103.31, "mean_coordination": 6.281, "mean_bond_length_angstrom": 2.066, "formation_energy_ev_per_atom": -3.28, "bulk_modulus_gpa": 109.149, "shear_modulus_gpa": 38.484, "failures": [], "structure_from_the_learned_potential": {"cubic_cell_side_angstrom": 11.037, "positions_angstrom": {"Nb": [[8.266, 0.876, 1.751], [3.064, 9.85, 3.373], [10.397, 10.966, 10.471], [10.481, 7.757, 5.24], [3.384, 7.386, 6.281], [4.801, 9.059, 8.946], [6.579, 0.663, 5.195], [3.905, 3.113, 10.593], [7.18, 2.236, 10.108], [6.592, 6.022, 2.971], [0.2, 4.351, 4.322], [8.871, 2.925, 6.855], [1.022, 7.118, 1.91], [2.526, 4.478, 7.008]], "O": [[3.754, 3.199, 7.207], [8.616, 7.946, 5.677], [7.061, 8.482, 8.184], [5.225, 7.554, 6.254], [7.481, 2.606, 5.597], [2.701, 6.213, 1.226], [10.322, 9.003, 10.426], [5.338, 10.279, 7.567], [4.006, 0.776, 3.569], [10.451, 4.108, 10.248], [2.558, 0.785, 6.624], [6.897, 7.859, 3.028], [9.234, 4.573, 7.576], [1.575, 11.023, 4.344], [10.308, 7.568, 8.194], [8.523, 2.926, 1.645], [2.759, 2.049, 9.361], [3.144, 8.434, 10.256], [7.96, 2.036, 8.329], [10.695, 6.172, 1.083], [3.202, 6.078, 7.896], [7.485, 3.997, 10.371], [0.996, 4.193, 8.142], [5.142, 7.164, 9.422], [10.721, 1.263, 9.063], [3.787, 3.279, 3.897], [10.024, 4.383, 2.844], [10.63, 9.75, 5.724], [10.221, 1.657, 6.619], [9.977, 10.831, 1.336], [7.705, 5.668, 1.338], [2.378, 4.211, 10.484], [6.059, 10.004, 4.732], [8.764, 6.181, 9.858], [5.134, 1.363, 6.032], [2.254, 8.24, 3.154], [0.589, 10.018, 8.007], [1.21, 8.385, 0.693], [10.837, 5.85, 5.452], [4.308, 9.605, 1.901], [1.285, 6.567, 9.609], [2.983, 5.696, 5.473], [6.87, 1.427, 3.4], [7.914, 10.81, 6.31], [1.255, 10.576, 10.472], [5.353, 9.771, 10.604], [7.812, 5.369, 4.186], [9.464, 1.231, 3.27], [2.978, 8.665, 7.749], [5.373, 2.141, 9.389], [3.566, 10.708, 9.22], [7.384, 8.031, 10.921], [10.702, 7.774, 3.449], [6.248, 3.872, 2.88], [1.096, 2.501, 3.441], [1.527, 3.524, 5.591], [8.983, 10.348, 9.011], [3.878, 1.402, 0.683], [1.987, 10.74, 1.933], [4.814, 6.182, 3.641], [9.709, 3.522, 5.113], [1.44, 5.428, 3.268], [5.453, 6.719, 1.057], [8.652, 1.109, 10.811], [6.447, 1.684, 0.826], [0.442, 1.783, 0.599], [3.394, 9.259, 5.221], [7.353, 10.325, 1.805], [4.082, 3.77, 1.411], [1.347, 7.891, 5.933], [4.862, 4.76, 10.137]], "Zr": [[6.885, 8.798, 6.211], [6.602, 6.044, 10.584], [0.374, 0.912, 2.483], [3.411, 5.045, 2.94], [9.835, 10.9, 7.302], [8.694, 8.256, 9.379], [4.146, 1.084, 7.896], [6.168, 8.753, 1.338], [1.648, 9.946, 6.267], [10.513, 5.632, 8.789], [9.366, 4.662, 0.844], [8.165, 3.38, 3.657], [3.286, 6.282, 10.251], [1.131, 8.599, 9.499], [3.238, 10.507, 0.23], [5.04, 2.203, 2.428], [0.85, 2.706, 9.854], [2.645, 1.837, 4.785]]}}, "structure_relaxed_by_dft": {"cubic_cell_side_angstrom": 11.008, "positions_angstrom": {"Nb": [[8.254, 0.864, 1.742], [3.088, 9.815, 3.381], [10.361, 10.905, 10.436], [10.419, 7.682, 5.312], [3.32, 7.388, 6.303], [4.84, 9.046, 8.9], [6.492, 0.68, 5.152], [3.897, 3.115, 10.54], [7.174, 2.199, 10.052], [6.616, 5.984, 2.979], [0.238, 4.283, 4.289], [8.85, 2.906, 6.827], [0.992, 7.123, 1.955], [2.522, 4.463, 7.014]], "O": [[3.797, 3.23, 7.249], [8.542, 7.92, 5.664], [6.979, 8.514, 8.178], [5.161, 7.591, 6.306], [7.45, 2.561, 5.565], [2.667, 6.211, 1.226], [10.316, 8.94, 10.342], [5.321, 10.298, 7.485], [4.02, 0.762, 3.525], [10.422, 4.094, 10.203], [2.51, 0.807, 6.645], [6.913, 7.825, 3.002], [9.161, 4.549, 7.558], [1.584, 0.008, 4.343], [10.144, 7.502, 7.991], [8.473, 2.915, 1.616], [2.744, 2.04, 9.339], [3.171, 8.418, 10.281], [7.976, 1.956, 8.281], [10.65, 6.161, 1.128], [3.145, 6.077, 7.909], [7.449, 3.97, 10.299], [0.973, 4.169, 8.108], [5.125, 7.143, 9.374], [10.68, 1.242, 9.054], [3.779, 3.284, 3.836], [10.031, 4.314, 2.824], [10.562, 9.728, 5.721], [10.222, 1.645, 6.602], [9.977, 10.778, 1.351], [7.681, 5.643, 1.318], [2.36, 4.212, 10.459], [6.003, 9.983, 4.665], [8.77, 6.152, 9.838], [4.994, 1.404, 5.92], [2.316, 8.181, 3.182], [0.54, 9.989, 8.009], [1.193, 8.376, 0.728], [10.853, 5.803, 5.48], [4.328, 9.554, 1.894], [1.236, 6.594, 9.575], [2.975, 5.698, 5.496], [6.847, 1.415, 3.365], [7.839, 10.792, 6.265], [1.268, 10.563, 10.467], [5.388, 9.767, 10.549], [7.857, 5.347, 4.175], [9.434, 1.265, 3.267], [2.948, 8.657, 7.798], [5.369, 2.12, 9.345], [3.578, 10.679, 9.198], [7.361, 7.979, 10.866], [10.707, 7.757, 3.521], [6.252, 3.872, 2.874], [1.113, 2.498, 3.444], [1.581, 3.488, 5.588], [8.917, 10.311, 9.007], [3.877, 1.418, 0.679], [2.015, 10.688, 1.945], [4.849, 6.16, 3.681], [9.702, 3.517, 5.118], [1.455, 5.414, 3.291], [5.407, 6.676, 1.043], [8.651, 1.085, 10.782], [6.436, 1.667, 0.792], [0.451, 1.798, 0.635], [3.363, 9.294, 5.258], [7.331, 10.292, 1.808], [4.113, 3.802, 1.366], [1.334, 7.896, 5.968], [4.844, 4.749, 10.061]], "Zr": [[6.828, 8.802, 6.171], [6.582, 6.002, 10.537], [0.39, 0.891, 2.502], [3.437, 5.08, 2.896], [9.749, 10.878, 7.28], [8.665, 8.217, 9.312], [4.132, 1.09, 7.868], [6.167, 8.708, 1.325], [1.595, 9.962, 6.253], [10.479, 5.628, 8.716], [9.353, 4.646, 0.829], [8.167, 3.344, 3.645], [3.278, 6.274, 10.235], [1.21, 8.622, 9.471], [3.263, 10.478, 0.236], [5.029, 2.21, 2.393], [0.838, 2.688, 9.852], [2.711, 1.83, 4.8]]}}, "run_times": ["melt and quench on the learned potential PET-MAD-S 1.6 (with VASP's single points, to correct its pressure), 5 runs (103 atoms): 8,200 to 8,566 s each on 4 vCPUs (AMD EPYC).", "r²SCAN+rVV10 relaxation in VASP, 6 runs (96 to 103 atoms): 371 to 1,684 s each on 16 vCPUs (AMD EPYC, Intel Xeon).", "r²SCAN response to a field in VASP, 4 runs (96 to 103 atoms): 1,379 to 4,146 s each on 16 vCPUs (AMD EPYC, Intel Xeon).", "r²SCAN response to a field in VASP (again, by damped steps, as the Born charges had missed their sum rule) (103 atoms): 5,649 s on 16 vCPUs (AMD EPYC).", "r²SCAN+rVV10 force constants in VASP, 4 runs (96 to 103 atoms): 750 to 791 s each on 16 vCPUs (AMD EPYC).", "r²SCAN+rVV10 elastic constants in VASP, 6 runs (96 to 103 atoms): 924 to 1,528 s each on 16 vCPUs (AMD EPYC, Intel Xeon).", "HSE06 levels in VASP, 4 runs (96 to 103 atoms): 187 to 615 s each on 16 vCPUs (AMD EPYC).", "r²SCAN optical spectrum in VASP, 4 runs (96 to 103 atoms): 682 to 1,029 s each on 16 vCPUs (AMD EPYC, Intel Xeon).", "melt and quench on the learned potential PET-MAD-S 1.6 (96 atoms): 7,180 s on 4 vCPUs (AMD EPYC)."]}